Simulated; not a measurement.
{"formula": "Na2ZnSn2S6", "space_group": "Fdd2", "property": "the band gap in LAK, TASK, mTASK or HLE17, semilocal stand-ins for a hybrid", "method": {"name": "a meta-GGA made for gaps, starting from the crystal as relaxed in r²SCAN+rVV10", "program": "VASP 6.6.1", "settings": {"functional": "LAK"}, "run_in": "LAK", "in_general": "Each meta-GGA is self-consistent on the ground state's structure and magnetic order, without spin–orbit coupling. Against measured gaps, our mean signed errors for s–p semiconductors and for insulators over 4.5 eV were: TASK +0.1 and −0.5 eV, mTASK +0.4 and +0.5, LAK −0.2 and −2.4, HLE17 −0.3 and −1.7, and r²SCAN −0.6 and −2.5. All were low for oxides with empty d shells, and TASK averaged −0.7 in oxides and fluorides. VASP gives the levels, and our own scripts find the band edges. Any check in GPAW calls Libxc through a wrapper of our own for LAK and HLE17, and makes some of its PAW files afresh."}, "values": {"band_gap_in_LAK_in_eV": 2.55, "excess_of_the_least_direct_gap_over_the_band_gap_in_LAK_in_eV": 0}, "structure": {"cell": {"a": 13.008, "b": 23.448, "c": 7.241}, "sites": [["Na", "16b", 0.0785, 0.2005, 0], ["Zn", "8a", 0, 0, 0.2376], ["Sn", "16b", 0.1225, 0.1111, 0.5143], ["S", "16b", 0.0372, 0.4208, 0.5545], ["S", "16b", 0.0547, 0.3629, 0.0762], ["S", "16b", 0.1044, 0.2648, 0.6724]], "relaxed_in": "r²SCAN+rVV10", "starting_structure": "a measured one from the Crystallography Open Database"}, "notes_on_the_results": {"notes": ["Band gap in LAK, by VASP, on the structure that r²SCAN+rVV10 gave: 2.55 eV, direct, at Γ.", "Band gap in r²SCAN+rVV10 itself, by our DFT code in the ground state: 2.18 eV, direct, at Γ."]}, "run_times": {"this_calculation": ["VASP, LAK ground state and band-edge search (22 atoms, 20 k-points): 12 min on 16 vCPUs (AMD EPYC)."]}}